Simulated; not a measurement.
{"material": "amorphous Al₆₂Si₃₈ oxynitride with 50% N", "nominal_atomic_percent": {"Al": 26.36, "N": 28.74, "O": 28.74, "Si": 16.16}, "how_its_cells_were_made": "The learned potential PET-MAD-S 1.6 cooled 6 melts of about 100 atoms (starting temperature 3700 to 4000 K) at 82 to 88 K/ps, with its pressure corrected to DFT's, to 45% of their starting temperature, and then to 300 K in a few ps. VASP, in r²SCAN+rVV10 without spin, then relaxed each glass's atoms and volume at 0 K. Springs kept the hot anions from pairing. So fast a quench leaves more disorder than a real glass has, and the composition may really crystallise or unmix.", "cell": "Number 2 of 6. One cell's values scatter about the glass's.", "atoms_in_the_cell": {"Al": 26, "N": 28, "O": 29, "Si": 16}, "structure": {"method": "A learned potential's quench, last relaxed in r²SCAN+rVV10 by our DFT code.", "cubic_cell_side_angstrom": 10.244, "positions_angstrom": {"Al": [[9.92, 1.39, 7.57], [9.43, 9.33, 5.23], [4.24, 1.28, 5.78], [7.11, 0.87, 1.01], [8.31, 3.76, 1.78], [0.19, 3.19, 4.75], [9.53, 4.87, 8.59], [4.78, 7.94, 7.59], [8.41, 9.81, 8.81], [0.69, 5.52, 1.13], [4.24, 7.96, 4.89], [3.14, 2.91, 4.11], [3.69, 7.44, 2.08], [8.58, 1.42, 3.25], [1.88, 9.9, 3.52], [3.76, 0.48, 8.74], [3.33, 5.19, 9.15], [4.1, 10.09, 2.39], [10.0, 7.68, 9.56], [9.89, 6.15, 5.48], [1.74, 0.95, 6.12], [5.24, 5.37, 3.75], [6.54, 10.15, 4.25], [1.19, 0.04, 0.39], [3.38, 4.38, 1.65], [6.48, 7.95, 2.52]], "N": [[5.75, 2.1, 1.17], [8.62, 8.05, 8.53], [6.4, 7.43, 7.0], [7.34, 3.04, 3.4], [0.11, 1.88, 3.46], [4.72, 4.57, 0.1], [10.01, 0.53, 9.23], [7.84, 5.3, 8.14], [4.33, 3.06, 5.56], [8.52, 2.02, 1.08], [10.11, 4.08, 1.78], [0.74, 2.51, 6.54], [8.76, 7.61, 5.4], [2.7, 1.03, 4.58], [5.35, 6.43, 2.17], [6.27, 7.11, 9.81], [6.11, 8.31, 4.35], [7.08, 9.94, 9.95], [9.27, 4.55, 4.79], [4.59, 3.79, 3.02], [5.18, 8.96, 1.43], [7.33, 3.12, 6.27], [1.83, 4.16, 4.9], [3.33, 8.65, 3.46], [6.76, 5.59, 4.75], [3.95, 5.93, 5.09], [2.87, 4.5, 7.52], [8.19, 0.56, 4.95]], "O": [[8.21, 7.93, 2.26], [0.3, 10.19, 6.36], [6.47, 2.98, 8.86], [2.67, 7.56, 0.69], [0.04, 8.88, 0.83], [2.51, 9.73, 9.53], [0.9, 1.85, 0.71], [8.17, 0.9, 7.54], [5.4, 4.84, 7.36], [0.29, 5.17, 7.12], [3.16, 0.88, 7.18], [10.0, 5.95, 9.91], [2.75, 5.81, 2.75], [0.36, 6.8, 2.26], [2.35, 3.06, 2.4], [4.08, 2.01, 9.43], [1.23, 6.73, 4.95], [7.4, 0.2, 2.63], [7.29, 4.91, 1.0], [3.64, 6.98, 8.67], [0.13, 9.19, 3.53], [2.36, 0.14, 1.85], [1.21, 7.79, 8.67], [3.85, 8.67, 6.37], [5.9, 0.65, 5.98], [9.69, 3.12, 8.94], [2.21, 4.92, 0.31], [5.17, 1.02, 3.47], [4.85, 9.27, 8.85]], "Si": [[5.72, 2.57, 2.79], [4.16, 4.51, 6.35], [6.8, 4.05, 7.65], [9.79, 8.15, 2.29], [9.68, 1.98, 10.12], [2.34, 5.74, 4.38], [5.96, 5.76, 0.67], [5.89, 8.81, 10.13], [7.37, 1.41, 6.21], [0.76, 2.73, 2.14], [2.57, 8.03, 9.42], [5.29, 2.92, 10.01], [7.67, 4.15, 4.81], [1.49, 4.08, 6.69], [7.09, 7.21, 5.42], [7.35, 6.95, 8.35]]}}, "density": {"method": "The volume that VASP's r²SCAN+rVV10 gave after the learned potential's quench.", "known_error": "It was 4% from the measured density (root mean square) in 45 oxide glasses and dense films.", "g_per_cm3": 3.1}, "thermal_conductivity": {"method": "Calculated by the harmonic theory of Allen and Feldman, in r²SCAN+rVV10 without spin, by our plane-wave PAW DFT code. That relaxed the cell's atoms again at its volume, to 0.003 eV/Å, and found its force constants by perturbation theory, at 500 eV and Γ. They were interpolated to 4×4×4 wavevectors, with the long-ranged forces of the Born charges. A mode's diffusivity sums its couplings to the others by the heat flux, and we gave that sum's delta function a Gaussian's standard deviation of 1.7 meV, which is four spacings of the lower half of the modes. The modes have Bose–Einstein statistics, and the structure is frozen at every temperature. Anharmonicity, the long free paths of sound waves, any electrons' heat and a film's interfaces are left out.", "known_error": "It usually reads low, and it failed its check on films. For about 55 bulk oxide glasses at room temperature, it gave a median 0.8 of the measured value, and 0.65 to 1.1 for eight in ten. About a quarter of those were measured as diffusivities, which we multiplied by our own heat capacities. For 19 oxide and nitride films the median was 0.8 too, but that range was 0.5 to 1.6, and it predicted the changes between one laboratory's films no better than assuming none. In–Zn and In–Ga–Zn oxides read 0.45 to 0.75, and no oxide of Hf or Zr could be checked. Other temperatures are nearly unchecked, and the cold values can be much lower still, as Si₃N₄'s was at 100 K.", "cautions": ["Some of these results are doubtful; see the notes after them."], "at_300_k_w_per_m_k": 1.44, "along_x_y_and_z_at_300_k_w_per_m_k": [1.52, 1.37, 1.44], "by_temperature_w_per_m_k": {"100 K": 0.546, "150 K": 0.872, "200 K": 1.12, "250 K": 1.31, "300 K": 1.44, "400 K": 1.62, "500 K": 1.73, "600 K": 1.79}, "notes_on_the_results": {"cautions": ["In this cell, halving or doubling the Gaussian changes the value at 100 K by 17%."]}}, "dielectric_response": {"method": "Perturbation theory in r²SCAN+rVV10 by our DFT code, on a shifted 2×2×2 mesh, with the ions' part from the harmonic modes at Γ. One soft mode can dominate that part in a cell.", "known_error": "These weren't themselves checked against measurements. In 356 oxide cells both constants were a median 2% above those of a method in VASP, whose static constant erred by about 25% against measured oxides. That one was 1.6 to 1.8 times too high for five of nine films with much La or Zr, and only 0.4 to 0.6 of the four highest measured constants, those of Nb₂O₅, SrTa₂O₆, LaLuO₃ and a bismuth borate.", "electronic_dielectric_constant": 3.46, "static_dielectric_constant": 8.63, "mean_born_charges_e": {"Al": 2.77, "N": -2.34, "O": -1.97, "Si": 3.16}}, "run_times": ["r²SCAN+rVV10 relaxation, perturbation theory with a field and Allen–Feldman sums in our DFT code (99 atoms): 306 s on 16 vCPUs (AMD EPYC)."]}